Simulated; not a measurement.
{"material": "amorphous SiO₂/largely crystalline HfO₂ with an oxide layer of 75% Ho and 25% Ti", "family": "dipole layers between amorphous silica and largely crystalline hafnia", "design": {"dopant": "Ti", "codopant": "Ho", "share": 75}, "added_cations_1e14_per_cm2": {"Ho": 5.44, "Ti": 1.81}, "method": "Learned potentials made this structure. NEP89 quenched the two films, and PET-MAD relaxed them, and then, with every mass set to 25 u, melted the middle of the stack at 5000 K, held it at 3200 K for 4.5 ps, cooled it to 1400 K in 9 ps and then to 100 K, and relaxed it. r²SCAN in our DFT code at 500 eV (PAW, Γ point, dipole correction) then relaxed it for up to 12 steps, towards 0.12 eV/Å. Atoms tagged 0 stayed where the potentials put them, and those tagged 2 moved as one body. The undoped stacks' and crystalline oxides' values were calculated beforehand in our DFT code, with the same PAW files. A threshold shift is the vacuum step of a blank, which is the same stack with a layer of HfO₂, less this stack's. The learned potential is poor for open 4f shells, so it melted Y in place of Ho, and only the DFT relaxation tells the two apart. There Ho is trivalent, with its 4f electrons held in the core, so their levels are left out of the gap.", "check_against_measurements": "This method missed its check: for six elements, differences between mean shifts were 0.32 V off, where 0.25 was allowed and predicting no change gives 0.44. That supports a large change's direction, and not its size. The other quantities are unchecked. No measured shift was compared for Ho. Measured with Ti alone, in other stacks: about +0.25 V for 1 nm of its oxide (Maeng et al., Applied Physics Letters 96, 082905, 2010).", "limits": "There is no silicon channel, gate metal or fixed charge, and the layer was put at the interface by hand. The potentials have no explicit long-range electrostatics. PET-MAD's energies favour large dipoles more than r²SCAN's do, so it probably exaggerates differences between layers. The slab's free faces can set its gap. The melt's height is fixed by an assumed volume for each oxide, which the added thickness mostly repeats.", "note": "This is one small glass. Its step scatters from glass to glass by 0.6 to 1.2 V, depending on the layer, so only the mean of many is a prediction. A state's shares are as our DFT code divides it among the atoms, and another division would give other shares.", "caution": "Some of these results are doubtful; see the notes after them.", "zero_of_the_shifts": "The blank only adds HfO₂ to HfO₂, which should shift nothing, yet its vacuum step lies 0.26 ± 0.05 V from that of the stack with no layer, for an unknown cause. So the zero of these shifts is unsure by about that much, and those from the blank were mostly more negative than the measured ones. This layer's mean shift is negative from the blank and positive from the stack with no layer, so the calculation doesn't show which way it moves a threshold.", "threshold_shift_of_all_cells_V": {"mean": -0.199, "standard_error": 0.074, "cells": 127, "mean_from_the_stack_with_no_layer": 0.061}, "r2SCAN": {"vacuum_step_hafnia_less_silica_eV": -1.855, "slab_gap_eV": 2.333, "highest_filled_state_shares": {"Si": 0.04, "O": 0.95, "Hf": 0.0, "Ho": 0.01, "Ti": 0.0}, "lowest_empty_state_shares": {"Si": 0.02, "O": 0.21, "Hf": 0.0, "Ho": 0.01, "Ti": 0.76}, "threshold_shift_V": 0.614, "largest_force_left_eV_per_angstrom": 0.277, "dopants": {"Ho": {"effective_coordination_number": 5.22, "oxygen_bond_angstrom": 2.25, "share_of_its_oxygens_on_Si": 0.64, "share_of_its_oxygens_on_Hf": 0.43}, "Ti": {"effective_coordination_number": 4.39, "oxygen_bond_angstrom": 1.871, "share_of_its_oxygens_on_Si": 0.7, "share_of_its_oxygens_on_Hf": 0.2}}, "Si_O_Si_bridges": 38, "oxygens_on_one_Si": 20, "O_O_bonds": 0}, "structure_from_the_learned_potentials": {"cell_angstrom": [10.5, 10.5, 29.0], "elements": "Si Si O O O O Si Si O Si Si Si O O Si O O O O O Si Si Si O Si Si O O Si Si O Si O O O O O Si Si O O O O O O O O O O O Si O Si O O O Si O O O Si O O O O O O O O Si Si O O O O O Hf Hf Hf O O O Hf O O O O O Hf O Hf O Hf O O O O Hf O O Hf O Hf Hf Hf O O Hf Hf O Hf O O O O O Hf O O O O O Hf Hf Hf O Hf O Hf O O O O O O Hf O O O O O Hf O Hf Ho O O O O Ho O O O Ti Ho O Ti O Ho O O Ho Ho O O", "tags": "111011101000100000101010100111110001000011100110010010100101111001100101112111111212122221212121122212221112112222121112212121122211112222221121111111111111111111111", "positions_angstrom": [[3.775, 4.57, 12.813], [8.2, 0.931, 9.246], [1.928, 5.73, 9.583], [2.651, 1.291, 7.234], [1.747, 9.008, 16.243], [9.038, 10.495, 10.414], [1.848, 8.943, 12.383], [8.625, 1.405, 6.125], [0.928, 3.437, 15.148], [2.862, 2.906, 7.165], [1.826, 6.92, 8.518], [10.411, 3.842, 6.075], [6.669, 7.35, 14.112], [6.499, 3.457, 7.398], [7.624, 4.631, 7.442], [4.256, 3.054, 6.243], [7.015, 5.874, 6.618], [8.949, 10.359, 5.702], [6.372, 4.537, 17.974], [7.37, 8.236, 5.577], [9.843, 7.223, 12.059], [3.783, 0.12, 7.272], [2.469, 4.249, 9.998], [3.461, 9.398, 6.241], [8.056, 9.507, 11.337], [7.291, 8.768, 8.783], [8.755, 1.414, 7.768], [7.738, 2.146, 10.214], [8.191, 2.649, 11.737], [8.199, 5.408, 10.502], [8.775, 4.163, 11.449], [5.285, 6.519, 14.562], [2.096, 7.242, 5.372], [6.136, 8.044, 7.893], [7.091, 1.838, 5.639], [5.21, 1.651, 15.521], [9.135, 4.276, 6.988], [0.604, 6.722, 5.859], [6.324, 7.329, 6.429], [3.176, 3.6, 8.623], [7.045, 10.161, 12.485], [9.613, 6.378, 13.423], [4.878, 5.78, 13.159], [7.843, 4.937, 9.006], [9.776, 2.42, 5.493], [4.311, 7.443, 15.398], [1.57, 8.385, 9.113], [1.421, 3.504, 6.658], [3.222, 7.095, 7.694], [1.379, 3.289, 10.628], [3.409, 7.758, 6.216], [8.639, 8.682, 7.824], [2.105, 4.502, 15.337], [4.869, 7.239, 5.707], [2.986, 9.106, 11.201], [10.0, 7.893, 5.594], [8.78, 8.806, 6.175], [1.506, 0.37, 9.835], [7.026, 10.352, 9.031], [2.212, 8.118, 13.762], [5.421, 0.277, 16.361], [4.662, 2.699, 18.072], [3.543, 4.588, 11.22], [5.224, 0.85, 7.047], [3.758, 9.966, 8.733], [0.747, 7.897, 11.769], [6.987, 5.878, 11.43], [0.204, 5.249, 5.238], [0.657, 6.54, 7.476], [2.464, 9.62, 9.706], [5.748, 2.313, 6.526], [9.321, 1.803, 12.432], [8.815, 3.995, 18.189], [3.099, 4.122, 19.397], [8.04, 2.42, 23.756], [1.157, 0.848, 17.944], [8.089, 5.979, 17.833], [5.09, 4.319, 19.558], [5.485, 7.653, 19.524], [1.179, 9.545, 20.009], [7.394, 2.79, 16.378], [2.791, 5.925, 23.75], [10.408, 7.745, 19.538], [10.482, 2.423, 23.699], [9.049, 2.344, 19.957], [8.042, 5.919, 23.751], [2.784, 9.424, 23.754], [10.436, 7.676, 21.742], [9.187, 7.672, 23.329], [9.543, 7.599, 17.547], [6.6, 9.42, 22.229], [6.235, 2.367, 20.029], [9.188, 0.669, 23.331], [1.121, 5.816, 20.032], [7.713, 4.167, 21.94], [9.163, 6.032, 19.558], [4.016, 10.081, 16.725], [3.934, 0.672, 23.329], [5.186, 0.67, 21.744], [7.715, 0.668, 21.943], [2.475, 2.513, 18.353], [5.187, 7.67, 21.742], [3.934, 7.673, 23.326], [3.937, 4.172, 23.331], [10.287, 0.71, 19.531], [1.127, 2.439, 20.063], [8.956, 5.519, 16.033], [1.351, 5.925, 22.223], [7.613, 2.358, 18.419], [6.336, 5.879, 20.169], [6.6, 5.919, 22.228], [7.714, 7.672, 21.941], [5.186, 4.171, 21.746], [10.438, 0.672, 21.743], [9.231, 9.422, 19.413], [10.483, 5.924, 23.696], [2.271, 5.737, 18.285], [6.417, 9.444, 20.134], [1.635, 7.659, 18.408], [2.464, 7.676, 21.935], [2.466, 0.675, 21.938], [5.933, 5.226, 15.33], [6.6, 2.418, 22.229], [5.447, 3.536, 16.374], [1.348, 9.425, 22.224], [8.958, 0.997, 17.811], [5.128, 0.456, 19.639], [10.478, 9.425, 23.699], [1.351, 2.424, 22.226], [2.789, 2.424, 23.755], [3.271, 3.926, 16.376], [8.846, 8.563, 12.423], [0.907, 3.988, 17.989], [3.261, 0.89, 19.249], [5.225, 9.42, 23.697], [9.188, 4.169, 23.327], [5.231, 2.42, 23.703], [5.233, 5.924, 23.702], [8.036, 9.421, 23.762], [2.465, 4.174, 21.94], [4.185, 6.229, 18.737], [10.219, 4.113, 19.69], [10.437, 4.17, 21.741], [2.375, 9.626, 18.166], [5.312, 1.31, 13.303], [4.099, 9.083, 19.182], [2.582, 4.996, 13.864], [4.12, 10.123, 14.035], [9.414, 6.495, 10.67], [7.502, 5.166, 13.3], [1.292, 10.373, 12.796], [6.821, 7.613, 17.977], [6.248, 0.492, 17.816], [7.506, 8.991, 14.13], [9.637, 3.462, 16.221], [6.966, 2.91, 12.785], [3.236, 8.958, 15.051], [4.249, 3.109, 13.29], [0.089, 7.324, 15.5], [8.888, 8.872, 15.209], [6.534, 9.904, 15.494], [8.166, 9.406, 17.452], [0.713, 1.43, 11.454], [1.63, 5.855, 16.204], [7.434, 8.364, 10.335]]}, "structure_after_r2SCAN": {"cell_angstrom": [10.5, 10.5, 29.0], "elements": "Si Si O O O O Si Si O Si Si Si O O Si O O O O O Si Si Si O Si Si O O Si Si O Si O O O O O Si Si O O O O O O O O O O O Si O Si O O O Si O O O Si O O O O O O O O Si Si O O O O O Hf Hf Hf O O O Hf O O O O O Hf O Hf O Hf O O O O Hf O O Hf O Hf Hf Hf O O Hf Hf O Hf O O O O O Hf O O O O O Hf Hf Hf O Hf O Hf O O O O O O Hf O O O O O Hf O Hf Ho O O O O Ho O O O Ti Ho O Ti O Ho O O Ho Ho O O", "tags": "111011101000100000101010100111110001000011100110010010100101111001100101112111111212122221212121122212221112112222121112212121122211112222221121111111111111111111111", "positions_angstrom": [[4.252, 4.306, 12.439], [8.318, 0.809, 9.218], [1.993, 5.749, 9.604], [2.651, 1.291, 7.234], [2.328, 8.546, 15.877], [9.229, 10.282, 10.183], [2.233, 8.745, 12.299], [8.625, 1.405, 6.125], [1.561, 2.763, 14.588], [2.862, 2.906, 7.165], [1.826, 6.92, 8.518], [10.411, 3.842, 6.075], [7.232, 6.961, 13.95], [6.499, 3.457, 7.398], [7.624, 4.631, 7.442], [4.256, 3.054, 6.243], [7.015, 5.874, 6.618], [8.949, 10.359, 5.702], [7.082, 3.832, 17.56], [7.37, 8.236, 5.577], [10.253, 7.015, 11.787], [3.783, 0.12, 7.272], [2.65, 4.306, 9.999], [3.461, 9.398, 6.241], [8.377, 9.308, 11.174], [7.291, 8.768, 8.783], [8.755, 1.414, 7.768], [7.928, 1.932, 10.317], [8.654, 2.483, 11.687], [8.502, 5.282, 10.433], [9.173, 3.971, 11.238], [5.828, 6.139, 14.32], [2.096, 7.242, 5.372], [6.136, 8.044, 7.893], [7.091, 1.838, 5.639], [5.771, 1.192, 15.037], [9.135, 4.276, 6.988], [0.604, 6.722, 5.859], [6.324, 7.329, 6.429], [3.176, 3.6, 8.623], [7.523, 9.978, 12.407], [10.193, 6.161, 13.158], [5.331, 5.424, 12.974], [7.843, 4.937, 9.006], [9.776, 2.42, 5.493], [4.841, 7.089, 15.122], [1.578, 8.428, 9.076], [1.421, 3.504, 6.658], [3.222, 7.095, 7.694], [1.728, 3.361, 10.864], [3.409, 7.758, 6.216], [8.639, 8.682, 7.824], [2.601, 3.974, 14.876], [4.869, 7.239, 5.707], [3.278, 8.95, 11.066], [10.0, 7.893, 5.594], [8.78, 8.806, 6.175], [1.706, 0.368, 10.186], [7.026, 10.352, 9.031], [2.669, 7.708, 13.507], [5.997, -0.149, 15.941], [5.224, 2.165, 17.521], [3.975, 4.655, 10.902], [5.224, 0.85, 7.047], [3.758, 9.966, 8.733], [1.084, 7.833, 11.604], [7.55, 5.805, 11.582], [0.204, 5.249, 5.238], [0.657, 6.54, 7.476], [2.532, 9.591, 9.737], [5.748, 2.313, 6.526], [9.863, 1.692, 12.35], [9.532, 3.325, 17.6], [3.706, 3.483, 18.938], [8.667, 1.747, 23.243], [1.771, 0.237, 17.493], [8.744, 5.296, 17.258], [5.691, 3.655, 19.081], [6.122, 6.965, 18.995], [1.808, 8.892, 19.52], [7.977, 2.142, 15.9], [3.417, 5.252, 23.237], [11.043, 7.05, 18.996], [11.109, 1.75, 23.186], [9.659, 1.728, 19.468], [8.669, 5.246, 23.238], [3.41, 8.751, 23.24], [11.062, 7.003, 21.229], [9.814, 6.999, 22.816], [10.156, 6.917, 17.009], [7.227, 8.747, 21.716], [6.827, 1.719, 19.53], [9.814, -0.004, 22.818], [1.752, 5.153, 19.506], [8.34, 3.494, 21.426], [9.795, 5.351, 19.013], [4.56, 9.711, 16.29], [4.561, -0.002, 22.816], [5.813, -0.003, 21.231], [8.342, -0.005, 21.43], [3.087, 1.869, 17.89], [5.813, 6.996, 21.229], [4.561, 7.0, 22.813], [4.563, 3.499, 22.818], [10.884, 0.074, 19.029], [1.746, 1.784, 19.575], [9.39, 4.707, 15.403], [1.977, 5.252, 21.71], [8.231, 1.745, 17.936], [6.945, 5.217, 19.674], [7.227, 5.246, 21.715], [8.341, 6.998, 21.428], [5.813, 3.497, 21.233], [11.064, -0.002, 21.23], [9.89, 8.744, 18.907], [11.11, 5.251, 23.183], [2.915, 5.071, 17.74], [7.078, 8.759, 19.599], [2.286, 7.004, 17.908], [3.091, 7.002, 21.422], [3.092, 0.001, 21.424], [6.513, 4.861, 15.095], [7.226, 1.744, 21.716], [6.083, 3.041, 15.917], [1.974, 8.752, 21.711], [9.552, 0.341, 17.344], [5.759, -0.226, 19.168], [11.105, 8.752, 23.185], [1.978, 1.75, 21.713], [3.416, 1.751, 23.242], [3.849, 3.541, 15.89], [9.213, 8.303, 12.159], [1.57, 3.306, 17.475], [3.91, 0.275, 18.816], [5.852, 8.747, 23.183], [9.814, 3.496, 22.813], [5.858, 1.747, 23.19], [5.86, 5.251, 23.189], [8.662, 8.747, 23.248], [3.092, 3.5, 21.426], [4.837, 5.546, 18.197], [10.868, 3.463, 19.159], [11.064, 3.496, 21.228], [2.997, 9.021, 17.765], [5.847, 1.003, 12.866], [4.76, 8.433, 18.649], [3.003, 4.599, 13.45], [4.717, 9.721, 13.59], [9.784, 6.325, 10.401], [8.268, 4.908, 13.356], [1.826, 10.124, 12.987], [7.466, 6.915, 17.477], [6.834, 0.006, 17.385], [8.09, 8.587, 13.863], [10.177, 2.704, 15.627], [7.524, 2.725, 12.848], [3.841, 8.62, 14.665], [4.654, 2.745, 12.667], [0.888, 7.034, 15.031], [9.501, 8.46, 14.91], [7.094, 9.402, 15.198], [8.728, 8.755, 17.049], [1.434, 1.523, 11.925], [2.016, 5.262, 15.759], [7.525, 8.247, 10.276]]}, "notes_on_the_results": {"known_limit": "Where our DFT code holds a lanthanide's 4f shell in the core, it uses pslibrary's PAW files with an added f projector. That projector was set by agreement with VASP, so a repeat in VASP isn't wholly independent. "}, "run_times": ["melt and quench of 2 cells with the learned potential PET-MAD, 64 runs (165 atoms): 2,099 to 6,058 s each on 4 vCPUs (AMD EPYC, Intel Xeon).", "r²SCAN relaxation in our DFT code, 128 runs (165 atoms): 140 to 911 s each on 16 vCPUs (AMD EPYC, Intel Xeon).", "HSE06 single point in our DFT code, 4 runs (165 atoms): 481 to 736 s each on 16 vCPUs (AMD EPYC)."]}